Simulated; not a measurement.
{"formula": "La2PdCu4Ge3", "space_group": "P-4m2", "property": "Bader charges", "method": {"name": "r²SCAN, with Bader's analysis of the density", "program": "our DFT code", "known_error": "In our tests on over 100 crystals, our DFT code's and VASP's mean charges of an element differed by 0.01 e in the median, and by about 0.3 e at most, in perchlorates, where our DFT code's match a calculation with all the electrons."}, "notes": ["Sites are numbered by element in the order of the structure's list, and are given only where an element's atoms differ by 0.05 e or more.", "A Bader charge is not an oxidation state: in a salt it's usually smaller, and in an alloy it also counts how the atoms share the space.", "Our own script averages the atoms' charges, and gives any maximum of the density on a bond between two like atoms of a non-metal or metalloid to those atoms.", "Electrons between the atoms, as in an electride, count as an atom's unless the density has a maximum there."], "structure": {"cell": {"a": 4.259, "c": 9.95}, "sites": [["La", "2g", 0, 0.5, 0.252], ["Pd", "1a", 0, 0, 0], ["Cu", "1c", 0.5, 0.5, 0.5], ["Cu", "1d", 0, 0, 0.5], ["Cu", "2g", 0, 0.5, 0.8687], ["Ge", "1b", 0.5, 0.5, 0], ["Ge", "2g", 0, 0.5, 0.6276]], "relaxed_in": "r²SCAN", "starting_structure": "a calculated one from the Alexandria database"}, "values": {"mean_charges_e": {"La": 1.57, "Pd": -0.61, "Cu": -0.22, "Ge": -0.56}, "charges_of_unlike_sites_e": {"Ge1": -0.4, "Ge2": -0.64}, "mean_basin_volumes_Å3": {"La": 21.3, "Pd": 19.6, "Cu": 14.7, "Ge": 19.9}}, "ground_state": {"method": "r²SCAN", "program": "our DFT code", "energy_above_hull_meV_per_atom": 47, "magnetic_order": "none"}, "run_times": {"this_property": ["Our DFT code, r²SCAN single point with Bader charges (10 atoms, 486 k-points): 66 s on 4 vCPUs (AMD EPYC)."]}}